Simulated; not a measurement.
{"formula": "PtIrTe3", "space_group": "R-3m", "property": "optical response and colour of a metal", "method": {"name": "r²SCAN+rVV10", "program": "dft", "known_error": "In our tests on 21 metals, its reflectance near 633 nm missed the measured one by 4 percentage points in the median, but by 19 to 28 in copper, TiN and AuAl₂, and in an earlier test by 38 in VN."}, "notes": ["The spectrum is that of independent particles, without local fields or spin–orbit coupling. The free electrons' damping isn't calculated, but taken as 0.1 eV. The transitions between bands are smeared by 0.1 eV, and their lifetimes, which would smooth peaks and dips, are left out.", "A reflectance is a flat surface's at normal incidence, and the colour is that of its mirror reflection in daylight. They and ε are means over polarisations. The film is free-standing and has that mean ε, and the sunlight is AM1.5G. The sphere is far smaller than the wavelength, and a value for a range is a mean over photon energy. The dip is the lowest clear local minimum from 390 to 750 nm, and its place is only rough.", "Local fields would change ε most for light polarised perpendicular to its layers.", "The lowest plasmon is taken as the first energy at which ε₁ rises through zero with an ε₂ under 2, or under 5 if that zero is sharp. The strongest peak of energy loss can lie far higher. Over 8 eV ε₁ often grazes zero, so the plasmon can be many eV wide, and another zero could have counted. Its energy hasn't been tested against measurement."], "structure": {"cell": {"a": 3.957, "c": 52.518}, "sites": [["Pt", "6c", 0, 0, 0.1527], ["Ir", "6c", 0, 0, 0.0514], ["Te", "6c", 0, 0, 0.2564], ["Te", "6c", 0, 0, 0.3586], ["Te", "6c", 0, 0, 0.4623]], "relaxed_in": "r²SCAN+rVV10", "starting_structure": "a calculated one, made by putting other elements into a structure from the Materials Project or the Crystallography Open Database and relaxing it with the learned potential PET-OMat"}, "values": {"unscreened_plasma_energy_of_free_electrons_eV": 4.6, "least_unscreened_plasma_energy_over_polarisations_eV": 3.18, "polarisation_of_plasmon_and_onset": "across c", "lowest_plasmon_eV": 19.82, "interband_onset_eV": null, "reflectance_percent": {"450 nm": 51, "550 nm": 49, "633 nm": 50, "650 nm": 50}, "permittivity_at_633_nm": {"ε1": -0.21, "ε2": 17}, "dip_in_reflectance": {"wavelength_nm": 700, "reflectance_percent": 49}, "interband_ε2": {"0.5 eV": 65, "0.75 eV": 37, "1 eV": 23, "1.25 eV": 16, "1.5 eV": 18, "2 eV": 16, "3 eV": 14, "5 eV": 7.3}, "plasmonic_quality_−ε1/ε2_at_633_nm": 0.01, "colour_CIELAB": {"L*": 76, "a*": 1, "b*": -1, "C*": 2}, "sunlight_absorbed_by_an_opaque_piece_percent": 42, "daylight_through_a_10_nm_film_percent": 28, "width_of_hyperbolic_range_eV": 0.0, "absorption_of_a_small_sphere_in_water_um2_per_um3": {"400 to 700 nm": 16, "700 to 1350 nm": 7.1}, "mean_interband_ε2_from_800_to_2500_nm": 28}, "ground_state": {"method": "r²SCAN+rVV10", "program": "dft", "energy_above_hull_meV_per_atom": 50, "magnetic_order": "none"}, "notes_on_the_results": {"notes": ["The free electrons' plasma energy is 4.60 eV (5.2 across c and 3.2 along c). The plasmon is given for light polarised across c, where the crystal conducts best. That polarisation's ε₁ first rises through zero at 4.76 eV, but with an ε₂ of 6.1 that is too damped to count as a plasmon. The lowest zero that is sharp, or has little loss, is the plasmon at 19.82 eV.", "Up to 8 eV, the mean ε₂ of the transitions between bands has a local peak of 8.4 at 5.3 eV. For light polarised across c, the ε₂ of the transitions between bands is already over 1 at 0.3 eV, the lowest energy that is looked at, so no onset is given. A clear window, in which it stays under 1 just above the plasmon, is looked for only where the plasmon lies under 5 eV.", "At 633 nm, by axis, ε is −2.1 + 19i across c and 3.5 + 12i along c. Depending on the polarisation, it reflects 55% across c and 41% along c, a contrast of 15 points by the unrounded values.", "Between 0.5 and 5 eV, a small sphere of it in water absorbs with its most prominent peak at 3.88 eV, where its cross-section for each volume is 50 μm² per μm³ and ε is −1.8 + 7.4i for the polarisation that absorbs most. The sphere's plasmon needs ε₁ near −3.5 and a small ε₂.", "From 3.38 eV to 4.75 eV, ε₁ is negative for one polarisation and positive for another, and that is the widest of several such stretches. But to count as hyperbolic it has to be larger in size than ε₂ in both, and no such range is 0.05 eV wide. Within that stretch it comes nearest at 4.38 eV, where ε is −1.8 + 6.8i across c and 1.9 + 7.1i along c."]}, "run_times": {"this_property": ["r²SCAN+rVV10 single point with independent-particle optics (10 atoms, 242 k-points, 121-point k-mesh for the optics, 172 bands, k·p interpolation between the k-points): 79 s on 4 vCPUs (AMD EPYC)."]}}